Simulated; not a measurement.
{"reaction": "Fe(PF3)5 → Fe(PF3)4 + PF3", "what": "Loss of PF3 from pentakis(trifluorophosphine)iron as a neutral molecule, in the gas", "ligands": {"PF3": "trifluorophosphine"}, "about": "Each species is calculated as one uncharged molecule in vacuum, in its lowest form found, whatever its form in a real solid, liquid or vapour. Molecules are chosen to fill series, and some have never been made.", "series": ["Loss of PF3 from M(PF3)5 as a neutral molecule, in the gas", "Loss of PF3 from Fe(PF3)ₙ as a neutral molecule, in the gas"], "method": {"program": "The DFT code, in Gaussian basis sets, with all electrons and scalar relativity (X2C).", "structures": "Shapes, conformers and spins were searched with the learned potential OrbMol-v2. The lowest few of each spin were then relaxed in PBE0-D3(BJ), which also gave the harmonic vibrations. That used x2c-TZVPPall on C and H, and the energies' basis on other atoms.", "energies": "Single points on those structures, each with a search for lower electronic states, in x2c-TZVPPall (quadruple zeta from K on) with added diffuse functions, and with no counterpoise correction. Open shells are unrestricted, and so is a singlet where that lowers it. Each species has the spin that is lowest in ωB97M-V, which is the main method. ωB97M(2) is a double hybrid. Its second-order term can fail badly for a partly filled d shell, above all in the first row.", "thermal_terms": "An ideal gas at 1 bar, of rigid rotors with PBE0-D3(BJ)'s unscaled harmonic vibrations. The entropy of modes under about 100 cm⁻¹ is damped by Grimme's formula. Only one conformer counts, so entropies and free energies of floppy molecules are rough. All the methods share these terms, and the spin–orbit shift.", "charges_and_bond_orders": "Intrinsic charges and spin populations come from the DFT code's own form of intrinsic atomic orbitals, and bond orders are Wiberg–Mayer indices in similar orbitals.", "spin_orbit_coupling": "Only degenerate radicals' first-order lowering is counted, from their PBE0 orbitals, or for a free atom from the DFT code's built-in PBE atom."}, "check_against_measurements": "On 25 measured binding enthalpies of neutral ligands (mostly CO on transition metals, and amines and ethers on group 13), ωB97M-V is off by a mean of 13 kJ/mol (12%), and misses the marks that were set beforehand. Its changes between like molecules are 52% off, and 23 of the 27 clear ones have the right sign. The other methods' mean errors are PBE0-D3(BJ) 14% (a miss), r²SCAN-D4 17% (a miss), ωB97M(2) 27% (a miss), CCSD(T) 9.9% on 18. CCSD(T)'s leaves out 2 cases with a free Cu atom or opposed spins, withheld by a rule made after this check showed that such values can be far off.", "check_of_the_search": "Of 139 random reactions that were searched again, with 2.5 times the effort and other random starts, 0 of 263 species and 2 of 32 saddles came out over 4 kJ/mol lower. The largest fall in a barrier was 41 kJ/mol (13%). The reaction enthalpies moved by a mean of 0.1 kJ/mol (0.04%). That leaves out 1 whose repeat hadn't ended.", "doubts": ["Some of these results are doubtful; see the notes after them."], "products_less_reactants": {"enthalpy_at_298_K_kJ_per_mol": {"ωB97M-V": 153.0, "PBE0-D3(BJ)": 159.3, "r²SCAN-D4": 191.1, "ωB97M(2)": 305.6}, "agreement": "The 4 values agree on its sign. They span 153 kJ/mol, or 100% of ωB97M-V's.", "no_value": {"CCSD(T)": "A run failed, or lacked memory."}, "its_parts_kJ_per_mol": {"ωB97M-V electronic energy": 162.8, "spin–orbit shift": 0.0, "PBE0-D3(BJ) zero-point energy": -13.1, "heating to 298 K": 3.3}, "PBE0-D3(BJ)_entropy_at_298_K_J_per_mol_K": 229, "ωB97M-V_Gibbs_energy_at_1_bar_kJ_per_mol": {"298 K": 85, "500 K": 38, "700 K": -7}, "D3(BJ)_dispersion's_part_of_PBE0's_value_kJ_per_mol": 31.3}, "the_broken_bond_in_PBE0-D3(BJ)": {"ligand": "PF3", "distances_Å": {"Fe–P": 2.086}, "bond_order": 0.69, "relaxed_force_constant_N_per_m": 243, "ligand's_intrinsic_charge_e": 0.11, "ligand's_Bader_charge_e": 0.05, "electronic_energy_to_part_the_unrelaxed_fragments_kJ_per_mol": 259, "their_relaxation_afterwards_kJ_per_mol": {"the rest": -88, "the ligand": -2}}, "ceilings_on_the_rate": {"method": "A rough ceiling, as no path was searched: the equilibrium constant, times the rate at which the two products would rejoin if every collision of hard spheres 5 Å across did so, and at most kT/h. A barrier to rejoining, a change of spin or the need to line up makes the real rate lower, perhaps by powers of ten. It's the forward rate alone, in the high-pressure limit, so a small molecule at a reactor's pressure can be far slower, and a surface far faster. The rates aren't checked against measurements, and an error of 10 kJ/mol changes one 8-fold at 300 °C. The methods share their entropies, whose error can be tenfold too, and isn't in the spread.", "200 °C": {"log10_of_the_rate_per_s": {"ωB97M-V": 4.8, "PBE0-D3(BJ)": 4.1, "r²SCAN-D4": 0.6, "ωB97M(2)": -12.1}, "spread_across_methods_in_powers_of_ten": 16.8, "in_ωB97M-V": {"set_by": "the products' parting", "ΔH_kJ_per_mol": 152, "log10_of_the_prefactor_of_exp(−ΔH/RT)_per_s": 21.5}}, "300 °C": {"log10_of_the_rate_per_s": {"ωB97M-V": 7.7, "PBE0-D3(BJ)": 7.1, "r²SCAN-D4": 4.2, "ωB97M(2)": -6.3}, "spread_across_methods_in_powers_of_ten": 13.9, "in_ωB97M-V": {"set_by": "the products' parting", "ΔH_kJ_per_mol": 150, "log10_of_the_prefactor_of_exp(−ΔH/RT)_per_s": 21.4}}, "400 °C": {"log10_of_the_rate_per_s": {"ωB97M-V": 9.7, "PBE0-D3(BJ)": 9.2, "r²SCAN-D4": 6.7, "ωB97M(2)": -2.2}, "spread_across_methods_in_powers_of_ten": 11.8, "in_ωB97M-V": {"set_by": "the products' parting", "ΔH_kJ_per_mol": 149, "log10_of_the_prefactor_of_exp(−ΔH/RT)_per_s": 21.2}}}, "species": [{"species": "Fe(PF3)5", "name": "pentakis(trifluorophosphine)iron", "formula": "F15FeP5", "spin": "singlet", "spins_tried": ["singlet", "triplet"], "starts_relaxed": {"by the learned potential": 21, "by DFT, until clearly higher": 2}, "in_PBE0-D3(BJ)": {"bonds_to_the_centre": [{"ligand": "PF3", "count": 2, "distances_Å": {"Fe–P": 2.086}, "bond_order": 0.69, "relaxed_force_constant_N_per_m": 243, "ligand's_intrinsic_charge_e": 0.11}, {"ligand": "PF3", "count": 3, "distances_Å": {"Fe–P": 2.064}, "bond_order": 0.68, "relaxed_force_constant_N_per_m": 255, "ligand's_intrinsic_charge_e": 0.0}], "angles_degrees": {"P–Fe–P": [90, 120, 180]}, "centre's_charge_e": {"intrinsic": -0.21, "Bader": -0.02}, "dipole_moment_D": 0.03, "highest_filled_level_eV": -7.79, "orbital_gap_eV": 6.19, "zero_point_energy_kJ_per_mol": 148.2, "entropy_at_298_K_J_per_mol_K": 672, "strongest_harmonic_infrared_bands_[cm⁻¹,km/mol]": [[549, 648], [859, 788], [882, 126], [912, 1189], [928, 1489]], "atoms_Å": "Fe 0.000 0.000 0.000; F 2.872 0.755 -1.050; P 1.847 0.965 0.097; F 2.792 0.675 1.295; F 1.886 2.517 0.152; F -2.137 -1.927 -1.278; P -1.845 -0.964 -0.095; F -3.142 -0.112 -0.177; F -2.269 -1.904 1.067; F 0.341 -3.128 0.143; P 0.948 -1.790 -0.392; F 2.417 -2.029 0.088; F 1.152 -2.250 -1.870; F 0.511 1.875 -2.487; P -0.569 1.225 -1.561; F -1.496 0.669 -2.691; F -1.382 2.526 -1.270; F -0.073 -0.431 3.115; P -0.400 0.553 1.948; F -1.866 0.882 2.379; F 0.281 1.819 2.565"}}, {"species": "Fe(PF3)4", "name": "tetrakis(trifluorophosphine)iron", "formula": "F12FeP4", "spin": "triplet", "⟨S²⟩_in_ωB97M-V": 2.03, "spins_tried": ["singlet", "triplet"], "electronic_energies_of_other_low_spins_over_this_one_kJ_per_mol": {"broken-symmetry singlet (a mixture of spins, with ⟨S²⟩ = 1.01 in ωB97M-V)": {"ωB97M-V": 41.0, "PBE0-D3(BJ)": 40.3, "r²SCAN-D4": 38.0, "ωB97M(2)": 18.9}}, "starts_relaxed": {"by the learned potential": 34, "by DFT, until clearly higher": 8}, "in_PBE0-D3(BJ)": {"bonds_to_the_centre": [{"ligand": "PF3", "count": 2, "distances_Å": {"Fe–P": 2.11}, "bond_order": 0.68, "relaxed_force_constant_N_per_m": 200, "ligand's_intrinsic_charge_e": -0.07}, {"ligand": "PF3", "count": 2, "distances_Å": {"Fe–P": 2.146}, "bond_order": 0.64, "relaxed_force_constant_N_per_m": 169, "ligand's_intrinsic_charge_e": 0.03}], "angles_degrees": {"P–Fe–P": [97, 100, 151]}, "centre's_charge_e": {"intrinsic": 0.08, "Bader": 0.26}, "centre's_intrinsic_spin_population": 1.74, "dipole_moment_D": 1.43, "highest_filled_level_eV": -7.38, "orbital_gap_eV": 4.18, "zero_point_energy_kJ_per_mol": 112.6, "entropy_at_298_K_J_per_mol_K": 628, "strongest_harmonic_infrared_bands_[cm⁻¹,km/mol]": [[507, 561], [856, 927], [882, 474], [904, 978], [916, 442]], "atoms_Å": "Fe 0.000 0.000 0.000; F 2.108 0.870 -2.209; P 0.794 0.058 -1.954; F -0.047 0.656 -3.130; F 1.227 -1.263 -2.669; F -2.755 -0.729 -1.452; P -1.676 -1.208 -0.427; F -2.653 -1.577 0.741; F -1.485 -2.652 -0.997; F -1.912 2.267 1.237; P -0.950 1.923 0.059; F -1.885 2.323 -1.117; F -0.074 3.212 0.099; F 2.787 -1.126 1.138; P 1.292 -1.476 0.869; F 0.944 -2.070 2.269; F 1.508 -2.813 0.106"}}, {"species": "PF3", "name": "phosphorus trifluoride", "formula": "F3P", "smiles": "FP(F)F", "spin": "singlet"}], "notes_on_the_results": {"doubts": ["The reaction energy by ωB97M(2) lies 114 kJ/mol outside the range of ωB97M-V, PBE0-D3(BJ) and r²SCAN-D4. Either side may be wrong, as where one determinant describes a species badly."]}, "run_times": ["search over shapes, conformers and spins, with the learned potential OrbMol-v2, 3 runs (4 to 21 atoms): 13 to 153 s each on 4 vCPUs (AMD EPYC).", "PBE0-D3(BJ) relaxations and vibrations, in the DFT code, 2 runs (17 to 21 atoms): 1,764 to 11,447 s each on 16 vCPUs (AMD EPYC).", "single points in four functionals, with PBE0's charges and bond orders, in the DFT code, 3 runs (17 to 21 atoms): 290 to 565 s each on 16 vCPUs (AMD EPYC).", "PBE0-D3(BJ) relaxations and vibrations, in the DFT code (4 atoms): 23 s on 4 vCPUs (AMD EPYC).", "single points in four functionals, with PBE0's charges and bond orders, in the DFT code (4 atoms): 13 s on 4 vCPUs (AMD EPYC).", "CCSD(T) in a triple-zeta basis, and MP2 in a quadruple-zeta one, in the DFT code (21 atoms): 189 s on one H200.", "CCSD(T), not tried on CPUs once it had given no value on a GPU: 3 s on 4 vCPUs (AMD EPYC).", "CCSD(T) in a triple-zeta basis, and MP2 in a quadruple-zeta one, in the DFT code (4 atoms): 8 s on 4 vCPUs (AMD EPYC).", "PBE0-D3(BJ) single points of the two unrelaxed fragments, in the DFT code (17 atoms): 169 s on 8 vCPUs (AMD EPYC)."]}